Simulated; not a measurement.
{"formula": "TlSr2CoO5", "space_group": "Cmc2_1", "property": "magnetic ground state among collinear orders", "method": {"name": "r²SCAN+U (U = 2.3 eV on Co)", "program": "dft", "known_error": "On oxides and halides with a U in our tests, it told rightly whether a magnet has a net moment or is an antiferromagnet in 158 of 184, missed measured ordered moments by 0.3 μB on average, and gave an order to 10 of 11 that really have none. Its competing phases and elements may have used any of our builds. Put on one zero, their energies agreed within 0.13 meV per atom in nine of ten, but about one magnetic run in fifty ended in another state."}, "notes": ["The moments are spins alone, and a site's is that within a sphere whose radius is about 0.4 of its atom's shortest bond.", "A label such as O3 counts that element's sites, in the structure's order.", "The values with spin–orbit coupling rest on a further run, with no atom moved and the spins started along c. All the others leave it out.", "In our tests on oxides, the gap in r²SCAN with a U missed measured ones by 0.5 eV on average, and was about as often too wide as too narrow."], "caution": "Some of these results are doubtful; see the notes after them.", "values": {"magnetic_order": "antiferromagnetic", "kind_of_order_is_decided_in_this_method": true, "net_moment_μB_per_formula_unit": 0.0, "site_moments_μB": {"Co": [2.75, -2.75], "O3": [0.1, -0.1], "O4": [0.06, -0.06], "O5": [0.33, -0.33]}, "with_spin_orbit": {"sizes_of_spin_moments_μB": {"Co": 2.75, "O": {"from": 0.0, "to": 0.33}}}, "without_it_on_the_same_k_points": {"sizes_of_spin_moments_μB": {"Co": 2.75, "O": {"from": 0.0, "to": 0.33}}}, "list_of_orders": [{"order": "the ground state's order (spins opposed in all of the Co–Co pairs at 3.44 Å, none at 5.30 Å and half at 7.19 Å)", "energy_meV_per_magnetic_atom": -91}, {"order": "spins opposed in all of the Co–Co pairs at 3.44 Å, half at 5.30 Å and half at 7.19 Å", "energy_meV_per_magnetic_atom": -87}, {"order": "spins opposed in all of the Co–Co pairs at 3.44 Å, all at 5.30 Å and half at 7.19 Å", "energy_meV_per_magnetic_atom": -85}, {"order": "spins opposed in half of the Co–Co pairs at 3.44 Å, none at 5.30 Å and 3/4 at 7.19 Å", "energy_meV_per_magnetic_atom": -47}, {"order": "parallel spins", "energy_meV_per_magnetic_atom": 0}]}, "structure": {"cell": {"a": 3.436, "b": 13.966, "c": 10.529}, "sites": [["Tl", "4a", 0, 0.2086, 0], ["Sr", "4a", 0, 0.1044, 0.3373], ["Sr", "4a", 0, 0.1441, 0.7064], ["Co", "4a", 0, 0.4754, 0.5748], ["O", "4a", 0, 0.0405, -0.006], ["O", "4a", 0, 0.2828, 0.3556], ["O", "4a", 0, 0.3285, 0.6369], ["O", "4a", 0, 0.3719, 0.02], ["O", "4a", 0, 0.49, 0.2372]], "relaxed_in": "r²SCAN+U (U = 2.3 eV on Co)", "starting_structure": "a calculated one from the Alexandria database"}, "ground_state": {"method": "r²SCAN+U", "program": "dft", "energy_above_hull_meV_per_atom": 37}, "notes_on_the_results": {"notes": ["By their coarse meshes of k-points, the list's energies can be several meV off.", "Spins are opposed in all of the Co–Co pairs at 3.44 Å. The spins form alternating (110) layers, 3.3 Å apart.", "This is the lowest state found from 11 collinear starts. The list's distances and energies, per Co, are from rougher runs with fewer k-points, on the structure relaxed from parallel spins. With the two compared states relaxed and with the full k-points, this state lies 96 meV per Co below parallel spins. The list leaves out further states, from −3.4 up.", "The electrons with a U may settle in several states, and this is the lowest that a search found in this cell."]}}